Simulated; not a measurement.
{"material": "amorphous Zr₁O₁.₇₁N₀.₁₉ on 4H-SiC", "family": "amorphous insulators on GaN and silicon carbide", "design": {"channel": "4H-SiC", "host": "Zr", "guest": null, "share": 0.4, "nitrogen": 0.1}, "what": "one periodic stack of amorphous Zr₁O₁.₇₁N₀.₁₉ and 4H-SiC(0001), with two interfaces", "formula": "Zr33C120H24N8O66Si120", "method": "Quenched from the melt with the learned potential PET-MAD, and partly relaxed in r²SCAN with the channel's inner planes held. The barriers use this stack's line-up, HSE06 edges for the channel, and dielectric-dependent PBE0 edges for the vibrating glass. The channel is two mirrored halves, whose backs are capped with hydrogen and face each other across a gap.", "check_against_measurements": {"summary": "Barriers for holes were compared with 18 photoemission values from three groups, mostly of simple oxides on GaN. A change of insulator within one group's values was 0.63 eV off, against 1.03 eV for predicting no change, but among the metal oxides alone it was hardly better than predicting no change. Barriers for electrons failed the same check (1.6 eV off, no better than no change), and oxynitrides, the interface's own dipole and the other properties are unchecked.", "properties": {"barrier for holes": {"bar": "missed, with an error in a change of 0.63 eV, where 0.5 was allowed and predicting no change gives 1.03", "least_change_taken_as_resolved": "0.65 eV"}}, "failed": {"barrier for electrons": "an error in a change of 1.63 eV, against a bar of 0.50 and 1.60 for predicting no change"}}, "caveats": ["The hybrid's gaps of these glasses can miss those of real films by about 2 eV either way. Silica's is 9.9 eV against a measured 8.9 (Afanas'ev and Stesmans, 2000), and MgO's barriers on GaN are 2.3 eV for holes and 0.1 for electrons, against a measured 1.2 and 2.8 (Supardan and colleagues, 2019)."], "caution": "Some of these results are doubtful; see the notes after them.", "quench_ps": 13.8, "barriers_ev": {"electrons": -0.097, "holes": 1.697}, "r2scan_gap_at_one_k_point_ev": 2.52, "largest_force_left_ev_angstrom": 0.164, "structure_from_learned_potential": {"lattice_angstrom": [[9.228, 5.328, 0.0], [-9.228, 5.328, 0.0], [0.0, 0.0, 43.915]], "sites_fractional": [["Si", 0.0017, 0.5057, 0.6241], ["Si", 0.1674, 0.8388, 0.6232], ["Si", 0.0024, 0.0086, 0.623], ["Si", 0.1708, 0.3413, 0.6235], ["Si", 0.3359, 0.6737, 0.6244], ["Si", 0.3349, 0.171, 0.6241], ["Si", 0.5007, 0.5073, 0.6251], ["Si", 0.6676, 0.8383, 0.6241], ["Si", 0.505, 0.0073, 0.6235], ["Si", 0.6677, 0.3351, 0.6252], ["Si", 0.8357, 0.6758, 0.6251], ["Si", 0.8355, 0.1723, 0.625], ["C", 0.1684, 0.672, 0.6099], ["C", 0.3356, 0.0042, 0.6098], ["C", 0.1697, 0.1733, 0.6094], ["C", 0.3356, 0.5071, 0.6098], ["C", 0.5013, 0.8388, 0.6098], ["C", 0.5023, 0.3388, 0.6105], ["C", 0.6683, 0.6711, 0.6098], ["C", 0.8345, 0.0052, 0.6098], ["C", 0.6699, 0.1721, 0.6096], ["C", 0.8335, 0.5051, 0.6112], ["C", 0.0017, 0.8397, 0.6098], ["C", 0.0021, 0.3385, 0.61], ["Si", 0.167, 0.6674, 0.5668], ["Si", 0.3338, 0.0007, 0.5667], ["Si", 0.1673, 0.1679, 0.5666], ["Si", 0.3339, 0.5014, 0.5668], ["Si", 0.5001, 0.834, 0.5668], ["Si", 0.5007, 0.3345, 0.5672], ["Si", 0.6669, 0.667, 0.567], ["Si", 0.8333, 0.0008, 0.5668], ["Si", 0.6673, 0.1677, 0.5668], ["Si", 0.8328, 0.5007, 0.5674], ["Si", 0.9999, 0.8341, 0.5667], ["Si", 0.0001, 0.3341, 0.5669], ["C", 0.1667, 0.5, 0.5525], ["C", 0.3333, 0.8333, 0.5525], ["C", 0.1667, 1.0, 0.5525], ["C", 0.3333, 0.3333, 0.5525], ["C", 0.5, 0.6667, 0.5525], ["C", 0.5, 0.1667, 0.5525], ["C", 0.6667, 0.5, 0.5525], ["C", 0.8333, 0.8333, 0.5525], ["C", 0.6667, 1.0, 0.5525], ["C", 0.8333, 0.3333, 0.5525], ["C", 0.0, 0.6667, 0.5525], ["C", 0.0, 0.1667, 0.5525], ["Si", 0.1667, 0.5, 0.5094], ["Si", 0.3333, 0.8333, 0.5094], ["Si", 0.1667, 1.0, 0.5094], ["Si", 0.3333, 0.3333, 0.5094], ["Si", 0.5, 0.6667, 0.5094], ["Si", 0.5, 0.1667, 0.5094], ["Si", 0.6667, 0.5, 0.5094], ["Si", 0.8333, 0.8333, 0.5094], ["Si", 0.6667, 1.0, 0.5094], ["Si", 0.8333, 0.3333, 0.5094], ["Si", 0.0, 0.6667, 0.5094], ["Si", 0.0, 0.1667, 0.5094], ["C", 0.1667, 0.6667, 0.495], ["C", 0.3333, 0.0, 0.495], ["C", 0.1667, 0.1667, 0.495], ["C", 0.3333, 0.5, 0.495], ["C", 0.5, 0.8333, 0.495], ["C", 0.5, 0.3333, 0.495], ["C", 0.6667, 0.6667, 0.495], ["C", 0.8333, 0.0, 0.495], ["C", 0.6667, 0.1667, 0.495], ["C", 0.8333, 0.5, 0.495], ["C", 0.0, 0.8333, 0.495], ["C", 0.0, 0.3333, 0.495], ["Si", 0.1667, 0.6667, 0.452], ["Si", 0.3333, 0.0, 0.452], ["Si", 0.1667, 0.1667, 0.452], ["Si", 0.3333, 0.5, 0.452], ["Si", 0.5, 0.8333, 0.452], ["Si", 0.5, 0.3333, 0.452], ["Si", 0.6667, 0.6667, 0.452], ["Si", 0.8333, 0.0, 0.452], ["Si", 0.6667, 0.1667, 0.452], ["Si", 0.8333, 0.5, 0.452], ["Si", 0.0, 0.8333, 0.452], ["Si", 0.0, 0.3333, 0.452], ["C", 1.0, 0.5, 0.4378], ["C", 0.1667, 0.8333, 0.4378], ["C", 0.0, 0.0, 0.4378], ["C", 0.1667, 0.3333, 0.4378], ["C", 0.3333, 0.6667, 0.4378], ["C", 0.3333, 0.1667, 0.4378], ["C", 0.5, 0.5, 0.4378], ["C", 0.6667, 0.8333, 0.4378], ["C", 0.5, 1.0, 0.4378], ["C", 0.6667, 0.3333, 0.4378], ["C", 0.8333, 0.6667, 0.4378], ["C", 0.8333, 0.1667, 0.4378], ["Si", 1.0, 0.5, 0.3947], ["Si", 0.1667, 0.8333, 0.3947], ["Si", 0.0, 0.0, 0.3947], ["Si", 0.1667, 0.3333, 0.3947], ["Si", 0.3333, 0.6667, 0.3947], ["Si", 0.3333, 0.1667, 0.3947], ["Si", 0.5, 0.5, 0.3947], ["Si", 0.6667, 0.8333, 0.3947], ["Si", 0.5, 1.0, 0.3947], ["Si", 0.6667, 0.3333, 0.3947], ["Si", 0.8333, 0.6667, 0.3947], ["Si", 0.8333, 0.1667, 0.3947], ["C", 0.1667, 0.6667, 0.3803], ["C", 0.3333, 0.0, 0.3803], ["C", 0.1667, 0.1667, 0.3803], ["C", 0.3333, 0.5, 0.3803], ["C", 0.5, 0.8333, 0.3803], ["C", 0.5, 0.3333, 0.3803], ["C", 0.6667, 0.6667, 0.3803], ["C", 0.8333, 0.0, 0.3803], ["C", 0.6667, 0.1667, 0.3803], ["C", 0.8333, 0.5, 0.3803], ["C", 0.0, 0.8333, 0.3803], ["C", 0.0, 0.3333, 0.3803], ["H", 0.1667, 0.6667, 0.356], ["H", 0.3333, 0.0, 0.356], ["H", 0.1667, 0.1667, 0.356], ["H", 0.3333, 0.5, 0.356], ["H", 0.5, 0.8333, 0.356], ["H", 0.5, 0.3333, 0.356], ["H", 0.6667, 0.6667, 0.356], ["H", 0.8333, 0.0, 0.356], ["H", 0.6667, 0.1667, 0.356], ["H", 0.8333, 0.5, 0.356], ["H", 0.0, 0.8333, 0.356], ["H", 0.0, 0.3333, 0.356], ["Si", 0.9995, 0.4994, 0.0002], ["Si", 0.1685, 0.8311, 0.9991], ["Si", 0.0033, 0.0015, 0.0002], ["Si", 0.1663, 0.3323, 0.0001], ["Si", 0.3358, 0.6661, 0.0002], ["Si", 0.3352, 0.1663, 0.0009], ["Si", 0.4983, 0.4995, 0.9988], ["Si", 0.6726, 0.8332, 0.9972], ["Si", 0.4994, 0.999, 0.9972], ["Si", 0.6683, 0.3338, 0.0017], ["Si", 0.8335, 0.6665, 0.0014], ["Si", 0.8323, 0.1652, 0.999], ["C", 0.1682, 0.6658, 0.0141], ["C", 0.3343, 0.9986, 0.0136], ["C", 0.1682, 0.1663, 0.0145], ["C", 0.3332, 0.499, 0.0142], ["C", 0.5043, 0.8347, 0.0126], ["C", 0.5007, 0.3344, 0.0141], ["C", 0.6659, 0.6656, 0.0136], ["C", 0.8358, 0.9999, 0.0135], ["C", 0.6654, 0.1648, 0.0137], ["C", 0.8338, 0.5006, 0.0152], ["C", 0.002, 0.8337, 0.0137], ["C", 0.9991, 0.332, 0.0137], ["Si", 0.1672, 0.6666, 0.0572], ["Si", 0.3338, 0.9994, 0.0569], ["Si", 0.1666, 0.1664, 0.0575], ["Si", 0.3334, 0.5, 0.0572], ["Si", 0.5013, 0.8341, 0.0564], ["Si", 0.5001, 0.3338, 0.0573], ["Si", 0.666, 0.6666, 0.0569], ["Si", 0.8335, 0.9999, 0.0569], ["Si", 0.6661, 0.1657, 0.057], ["Si", 0.8334, 0.5001, 0.0578], ["Si", 0.0006, 0.8337, 0.0572], ["Si", 0.9997, 0.3329, 0.057], ["C", 0.1667, 0.5, 0.0715], ["C", 0.3333, 0.8333, 0.0715], ["C", 0.1667, 1.0, 0.0715], ["C", 0.3333, 0.3333, 0.0715], ["C", 0.5, 0.6667, 0.0715], ["C", 0.5, 0.1667, 0.0715], ["C", 0.6667, 0.5, 0.0715], ["C", 0.8333, 0.8333, 0.0715], ["C", 0.6667, 1.0, 0.0715], ["C", 0.8333, 0.3333, 0.0715], ["C", 0.0, 0.6667, 0.0715], ["C", 0.0, 0.1667, 0.0715], ["Si", 0.1667, 0.5, 0.1147], ["Si", 0.3333, 0.8333, 0.1147], ["Si", 0.1667, 1.0, 0.1147], ["Si", 0.3333, 0.3333, 0.1147], ["Si", 0.5, 0.6667, 0.1147], ["Si", 0.5, 0.1667, 0.1147], ["Si", 0.6667, 0.5, 0.1147], ["Si", 0.8333, 0.8333, 0.1147], ["Si", 0.6667, 1.0, 0.1147], ["Si", 0.8333, 0.3333, 0.1147], ["Si", 0.0, 0.6667, 0.1147], ["Si", 0.0, 0.1667, 0.1147], ["C", 0.1667, 0.6667, 0.129], ["C", 0.3333, 0.0, 0.129], ["C", 0.1667, 0.1667, 0.129], ["C", 0.3333, 0.5, 0.129], ["C", 0.5, 0.8333, 0.129], ["C", 0.5, 0.3333, 0.129], ["C", 0.6667, 0.6667, 0.129], ["C", 0.8333, 0.0, 0.129], ["C", 0.6667, 0.1667, 0.129], ["C", 0.8333, 0.5, 0.129], ["C", 0.0, 0.8333, 0.129], ["C", 0.0, 0.3333, 0.129], ["Si", 0.1667, 0.6667, 0.172], ["Si", 0.3333, 0.0, 0.172], ["Si", 0.1667, 0.1667, 0.172], ["Si", 0.3333, 0.5, 0.172], ["Si", 0.5, 0.8333, 0.172], ["Si", 0.5, 0.3333, 0.172], ["Si", 0.6667, 0.6667, 0.172], ["Si", 0.8333, 0.0, 0.172], ["Si", 0.6667, 0.1667, 0.172], ["Si", 0.8333, 0.5, 0.172], ["Si", 0.0, 0.8333, 0.172], ["Si", 0.0, 0.3333, 0.172], ["C", 1.0, 0.5, 0.1862], ["C", 0.1667, 0.8333, 0.1862], ["C", 0.0, 0.0, 0.1862], ["C", 0.1667, 0.3333, 0.1862], ["C", 0.3333, 0.6667, 0.1862], ["C", 0.3333, 0.1667, 0.1862], ["C", 0.5, 0.5, 0.1862], ["C", 0.6667, 0.8333, 0.1862], ["C", 0.5, 1.0, 0.1862], ["C", 0.6667, 0.3333, 0.1862], ["C", 0.8333, 0.6667, 0.1862], ["C", 0.8333, 0.1667, 0.1862], ["Si", 1.0, 0.5, 0.2293], ["Si", 0.1667, 0.8333, 0.2293], ["Si", 0.0, 0.0, 0.2293], ["Si", 0.1667, 0.3333, 0.2293], ["Si", 0.3333, 0.6667, 0.2293], ["Si", 0.3333, 0.1667, 0.2293], ["Si", 0.5, 0.5, 0.2293], ["Si", 0.6667, 0.8333, 0.2293], ["Si", 0.5, 1.0, 0.2293], ["Si", 0.6667, 0.3333, 0.2293], ["Si", 0.8333, 0.6667, 0.2293], ["Si", 0.8333, 0.1667, 0.2293], ["C", 0.1667, 0.6667, 0.2437], ["C", 0.3333, 0.0, 0.2437], ["C", 0.1667, 0.1667, 0.2437], ["C", 0.3333, 0.5, 0.2437], ["C", 0.5, 0.8333, 0.2437], ["C", 0.5, 0.3333, 0.2437], ["C", 0.6667, 0.6667, 0.2437], ["C", 0.8333, 0.0, 0.2437], ["C", 0.6667, 0.1667, 0.2437], ["C", 0.8333, 0.5, 0.2437], ["C", 0.0, 0.8333, 0.2437], ["C", 0.0, 0.3333, 0.2437], ["H", 0.1667, 0.6667, 0.2681], ["H", 0.3333, 0.0, 0.2681], ["H", 0.1667, 0.1667, 0.2681], ["H", 0.3333, 0.5, 0.2681], ["H", 0.5, 0.8333, 0.2681], ["H", 0.5, 0.3333, 0.2681], ["H", 0.6667, 0.6667, 0.2681], ["H", 0.8333, 0.0, 0.2681], ["H", 0.6667, 0.1667, 0.2681], ["H", 0.8333, 0.5, 0.2681], ["H", 0.0, 0.8333, 0.2681], ["H", 0.0, 0.3333, 0.2681], ["O", 0.9825, 0.5, 0.9636], ["Zr", 0.5265, 0.2003, 0.9307], ["O", 0.0812, 0.4256, 0.7924], ["Zr", 0.6793, 0.0089, 0.9313], ["N", 0.0929, 0.3925, 0.7155], ["O", 0.4877, 0.5006, 0.9614], ["O", 0.3268, 0.783, 0.7767], ["Zr", 0.314, 0.1647, 0.7487], ["O", 0.9851, 0.9791, 0.8326], ["O", 0.7244, 0.3776, 0.8388], ["Zr", 0.3372, 0.8674, 0.6905], ["O", 0.7797, 0.2935, 0.7843], ["O", 0.512, 0.3054, 0.7763], ["N", 0.494, 0.9995, 0.957], ["O", 0.8775, 0.6846, 0.9051], ["O", 0.1748, 0.3484, 0.6612], ["O", 0.7893, 0.5649, 0.7896], ["Zr", 0.0458, 0.669, 0.8791], ["N", 0.4963, 0.5138, 0.6644], ["Zr", 0.6682, 0.6859, 0.6895], ["Zr", 0.0209, 0.55, 0.705], ["Zr", 0.5312, 0.2416, 0.8186], ["O", 0.6634, 0.8317, 0.6608], ["O", 0.9593, 0.4878, 0.9033], ["O", 0.6572, 0.3167, 0.663], ["Zr", 0.951, 0.3256, 0.7528], ["N", 0.6984, 0.838, 0.9581], ["Zr", 0.7373, 0.0734, 0.805], ["Zr", 0.1377, 0.7858, 0.7578], ["O", 0.0883, 0.7419, 0.8064], ["Zr", 0.0094, 0.1943, 0.6906], ["Zr", 0.5679, 0.7823, 0.8666], ["O", 0.9106, 0.2095, 0.8334], ["O", 0.2394, 0.959, 0.717], ["O", 0.4739, 0.358, 0.8502], ["Zr", 0.3128, 0.8089, 0.9319], ["Zr", 0.8725, 0.9645, 0.7505], ["O", 0.836, 0.8532, 0.7117], ["O", 0.9804, 0.5411, 0.7579], ["O", 0.8163, 0.1518, 0.9621], ["O", 0.3386, 0.342, 0.7154], ["N", 0.8365, 0.1743, 0.664], ["O", 0.8956, 0.6407, 0.8468], ["O", 0.9481, 0.2194, 0.8994], ["O", 0.3549, 0.1754, 0.9074], ["O", 0.6722, 0.3414, 0.9637], ["Zr", 0.3068, 0.5147, 0.6971], ["O", 0.0055, 0.5161, 0.661], ["O", 0.1669, 0.8456, 0.6612], ["O", 0.4969, 0.8113, 0.9102], ["O", 0.0162, 0.0046, 0.9611], ["O", 0.6619, 0.517, 0.717], ["Zr", 0.4872, 0.8088, 0.7488], ["O", 0.6536, 0.4052, 0.9073], ["O", 0.216, 0.8403, 0.8956], ["N", 0.6778, 0.8994, 0.7733], ["O", 0.0773, 0.0532, 0.8967], ["Zr", 0.1883, 0.1833, 0.9345], ["O", 0.6217, 0.1259, 0.9046], ["O", 0.9603, 0.8576, 0.771], ["Zr", 0.2798, 0.1775, 0.8663], ["O", 0.0715, 0.5275, 0.85], ["Zr", 0.6842, 0.1602, 0.6948], ["O", 0.8392, 0.1305, 0.7234], ["O", 0.4985, 0.6644, 0.7197], ["O", 0.4073, 0.7858, 0.8436], ["O", 0.0785, 0.0796, 0.7216], ["Zr", 0.9189, 0.0691, 0.8673], ["Zr", 0.1054, 0.267, 0.8084], ["O", 0.523, 0.2216, 0.7219], ["O", 0.2309, 0.2396, 0.7797], ["O", 0.3379, 0.1716, 0.6613], ["O", 0.547, 0.6014, 0.8916], ["Zr", 0.7053, 0.426, 0.752], ["O", 0.5399, 0.0543, 0.8065], ["O", 0.168, 0.3219, 0.9631], ["O", 0.1752, 0.8243, 0.9619], ["O", 0.7102, 0.9648, 0.845], ["O", 0.5108, 0.0131, 0.6612], ["O", 0.7749, 0.9146, 0.8989], ["O", 0.8444, 0.7005, 0.6625], ["Zr", 0.8359, 0.5073, 0.9357], ["O", 0.8376, 0.6698, 0.9632], ["O", 0.528, 0.9615, 0.7177], ["O", 0.3401, 0.6662, 0.9625], ["Zr", 0.6706, 0.5185, 0.8672], ["O", 0.8137, 0.3591, 0.7198], ["Zr", 0.3299, 0.8892, 0.8179], ["Zr", 0.4876, 0.3336, 0.688], ["Zr", 0.0413, 0.9002, 0.6939], ["O", 0.2652, 0.3693, 0.9075], ["O", 0.9377, 0.1481, 0.778], ["Zr", 0.8603, 0.8411, 0.9332], ["O", 0.6898, 0.6982, 0.8409], ["O", 0.0132, 0.0252, 0.6606], ["O", 0.2383, 0.5975, 0.9078], ["O", 0.9967, 0.7205, 0.7181], ["O", 0.3386, 0.1704, 0.9631], ["O", 0.2725, 0.9927, 0.7749], ["O", 0.1604, 0.2783, 0.8533], ["Zr", 0.928, 0.4951, 0.8117], ["Zr", 0.8862, 0.777, 0.8142], ["N", 0.2449, 0.6909, 0.7177], ["Zr", 0.4086, 0.5686, 0.9272], ["Zr", 0.1018, 0.4089, 0.8859], ["N", 0.3354, 0.0703, 0.8377], ["O", 0.3332, 0.6803, 0.6622]]}, "structure_after_r2scan": {"lattice_angstrom": [[9.228, 5.328, 0.0], [-9.228, 5.328, 0.0], [0.0, 0.0, 43.915]], "sites_fractional": [["Si", 0.0011, 0.5024, 0.6242], ["Si", 0.1666, 0.8348, 0.6229], ["Si", 0.0015, 0.004, 0.6232], ["Si", 0.1689, 0.3365, 0.6236], ["Si", 0.3345, 0.669, 0.6243], ["Si", 0.3335, 0.1669, 0.624], ["Si", 0.4992, 0.5018, 0.6253], ["Si", 0.6667, 0.8338, 0.6247], ["Si", 0.5033, 0.0032, 0.6235], ["Si", 0.6668, 0.3309, 0.6253], ["Si", 0.8353, 0.6714, 0.6251], ["Si", 0.8346, 0.1682, 0.6251], ["C", 0.1677, 0.6685, 0.6098], ["C", 0.3346, 0.0009, 0.6098], ["C", 0.1682, 0.1693, 0.6096], ["C", 0.3343, 0.5028, 0.61], ["C", 0.5008, 0.835, 0.6101], ["C", 0.5015, 0.3348, 0.6106], ["C", 0.6673, 0.6673, 0.6102], ["C", 0.8336, 0.0011, 0.6102], ["C", 0.6689, 0.1683, 0.6098], ["C", 0.8328, 0.5015, 0.6113], ["C", 0.0009, 0.8361, 0.6098], ["C", 0.0011, 0.3353, 0.6102], ["Si", 0.167, 0.6668, 0.5668], ["Si", 0.3337, 0.0001, 0.5667], ["Si", 0.167, 0.1672, 0.5666], ["Si", 0.3336, 0.5006, 0.5669], ["Si", 0.5001, 0.8334, 0.5669], ["Si", 0.5006, 0.3339, 0.5672], ["Si", 0.6667, 0.6663, 0.5671], ["Si", 0.8331, 0.0001, 0.567], ["Si", 0.6672, 0.167, 0.5668], ["Si", 0.8325, 0.5, 0.5674], ["Si", 0.9997, 0.8336, 0.5667], ["Si", 0.9999, 0.3334, 0.567], ["C", 0.1667, 0.5, 0.5525], ["C", 0.3333, 0.8333, 0.5525], ["C", 0.1667, 1.0, 0.5525], ["C", 0.3333, 0.3333, 0.5525], ["C", 0.5, 0.6667, 0.5525], ["C", 0.5, 0.1667, 0.5525], ["C", 0.6667, 0.5, 0.5525], ["C", 0.8333, 0.8333, 0.5525], ["C", 0.6667, 1.0, 0.5525], ["C", 0.8333, 0.3333, 0.5525], ["C", 0.0, 0.6667, 0.5525], ["C", 0.0, 0.1667, 0.5525], ["Si", 0.1667, 0.5, 0.5094], ["Si", 0.3333, 0.8333, 0.5094], ["Si", 0.1667, 1.0, 0.5094], ["Si", 0.3333, 0.3333, 0.5094], ["Si", 0.5, 0.6667, 0.5094], ["Si", 0.5, 0.1667, 0.5094], ["Si", 0.6667, 0.5, 0.5094], ["Si", 0.8333, 0.8333, 0.5094], ["Si", 0.6667, 1.0, 0.5094], ["Si", 0.8333, 0.3333, 0.5094], ["Si", 0.0, 0.6667, 0.5094], ["Si", 0.0, 0.1667, 0.5094], ["C", 0.1667, 0.6667, 0.495], ["C", 0.3333, 0.0, 0.495], ["C", 0.1667, 0.1667, 0.495], ["C", 0.3333, 0.5, 0.495], ["C", 0.5, 0.8333, 0.495], ["C", 0.5, 0.3333, 0.495], ["C", 0.6667, 0.6667, 0.495], ["C", 0.8333, 0.0, 0.495], ["C", 0.6667, 0.1667, 0.495], ["C", 0.8333, 0.5, 0.495], ["C", 0.0, 0.8333, 0.495], ["C", 0.0, 0.3333, 0.495], ["Si", 0.1667, 0.6667, 0.452], ["Si", 0.3333, 0.0, 0.452], ["Si", 0.1667, 0.1667, 0.452], ["Si", 0.3333, 0.5, 0.452], ["Si", 0.5, 0.8333, 0.452], ["Si", 0.5, 0.3333, 0.452], ["Si", 0.6667, 0.6667, 0.452], ["Si", 0.8333, 0.0, 0.452], ["Si", 0.6667, 0.1667, 0.452], ["Si", 0.8333, 0.5, 0.452], ["Si", 0.0, 0.8333, 0.452], ["Si", 0.0, 0.3333, 0.452], ["C", 1.0, 0.5, 0.4378], ["C", 0.1667, 0.8333, 0.4378], ["C", 0.0, 0.0, 0.4378], ["C", 0.1667, 0.3333, 0.4378], ["C", 0.3333, 0.6667, 0.4378], ["C", 0.3333, 0.1667, 0.4378], ["C", 0.5, 0.5, 0.4378], ["C", 0.6667, 0.8333, 0.4378], ["C", 0.5, 1.0, 0.4378], ["C", 0.6667, 0.3333, 0.4378], ["C", 0.8333, 0.6667, 0.4378], ["C", 0.8333, 0.1667, 0.4378], ["Si", 1.0, 0.5, 0.3947], ["Si", 0.1667, 0.8333, 0.3947], ["Si", 0.0, 0.0, 0.3947], ["Si", 0.1667, 0.3333, 0.3947], ["Si", 0.3333, 0.6667, 0.3947], ["Si", 0.3333, 0.1667, 0.3947], ["Si", 0.5, 0.5, 0.3947], ["Si", 0.6667, 0.8333, 0.3947], ["Si", 0.5, 1.0, 0.3947], ["Si", 0.6667, 0.3333, 0.3947], ["Si", 0.8333, 0.6667, 0.3947], ["Si", 0.8333, 0.1667, 0.3947], ["C", 0.1667, 0.6667, 0.3803], ["C", 0.3333, 0.0, 0.3803], ["C", 0.1667, 0.1667, 0.3803], ["C", 0.3333, 0.5, 0.3803], ["C", 0.5, 0.8333, 0.3803], ["C", 0.5, 0.3333, 0.3803], ["C", 0.6667, 0.6667, 0.3803], ["C", 0.8333, 0.0, 0.3803], ["C", 0.6667, 0.1667, 0.3803], ["C", 0.8333, 0.5, 0.3803], ["C", 0.0, 0.8333, 0.3803], ["C", 0.0, 0.3333, 0.3803], ["H", 0.1667, 0.6667, 0.356], ["H", 0.3333, 0.0, 0.356], ["H", 0.1667, 0.1667, 0.356], ["H", 0.3333, 0.5, 0.356], ["H", 0.5, 0.8333, 0.356], ["H", 0.5, 0.3333, 0.356], ["H", 0.6667, 0.6667, 0.356], ["H", 0.8333, 0.0, 0.356], ["H", 0.6667, 0.1667, 0.356], ["H", 0.8333, 0.5, 0.356], ["H", 0.0, 0.8333, 0.356], ["H", 0.0, 0.3333, 0.356], ["Si", 0.997, 0.4986, 0.0001], ["Si", 0.1667, 0.8306, 0.9991], ["Si", 0.0012, 0.0001, 0.0012], ["Si", 0.1642, 0.3312, 0.0007], ["Si", 0.3324, 0.6652, 1.0], ["Si", 0.3334, 0.1659, 0.0011], ["Si", 0.496, 0.5, 0.9987], ["Si", 0.6726, 0.8339, 0.9971], ["Si", 0.497, 0.9974, 0.9972], ["Si", 0.6645, 0.3313, 0.0014], ["Si", 0.831, 0.6655, 0.0015], ["Si", 0.8298, 0.1643, 0.9991], ["C", 0.1658, 0.665, 0.014], ["C", 0.3323, 0.9981, 0.0136], ["C", 0.167, 0.1656, 0.0149], ["C", 0.3312, 0.499, 0.0142], ["C", 0.5022, 0.8331, 0.0123], ["C", 0.4988, 0.3345, 0.014], ["C", 0.6641, 0.6652, 0.0136], ["C", 0.8345, 0.0005, 0.0139], ["C", 0.6633, 0.1639, 0.0137], ["C", 0.8308, 0.4988, 0.0149], ["C", 0.0002, 0.832, 0.014], ["C", 0.997, 0.3314, 0.0136], ["Si", 0.1666, 0.6663, 0.0571], ["Si", 0.3334, 0.9993, 0.0569], ["Si", 0.1665, 0.1663, 0.0576], ["Si", 0.3331, 0.5001, 0.0572], ["Si", 0.501, 0.8337, 0.0562], ["Si", 0.4998, 0.334, 0.0572], ["Si", 0.6656, 0.6664, 0.0569], ["Si", 0.8332, 0.9999, 0.0569], ["Si", 0.6656, 0.1654, 0.0569], ["Si", 0.8327, 0.4996, 0.0576], ["Si", 0.0004, 0.8332, 0.0573], ["Si", 0.9992, 0.3328, 0.057], ["C", 0.1667, 0.5, 0.0715], ["C", 0.3333, 0.8333, 0.0715], ["C", 0.1667, 1.0, 0.0715], ["C", 0.3333, 0.3333, 0.0715], ["C", 0.5, 0.6667, 0.0715], ["C", 0.5, 0.1667, 0.0715], ["C", 0.6667, 0.5, 0.0715], ["C", 0.8333, 0.8333, 0.0715], ["C", 0.6667, 1.0, 0.0715], ["C", 0.8333, 0.3333, 0.0715], ["C", 0.0, 0.6667, 0.0715], ["C", 0.0, 0.1667, 0.0715], ["Si", 0.1667, 0.5, 0.1147], ["Si", 0.3333, 0.8333, 0.1147], ["Si", 0.1667, 1.0, 0.1147], ["Si", 0.3333, 0.3333, 0.1147], ["Si", 0.5, 0.6667, 0.1147], ["Si", 0.5, 0.1667, 0.1147], ["Si", 0.6667, 0.5, 0.1147], ["Si", 0.8333, 0.8333, 0.1147], ["Si", 0.6667, 1.0, 0.1147], ["Si", 0.8333, 0.3333, 0.1147], ["Si", 0.0, 0.6667, 0.1147], ["Si", 0.0, 0.1667, 0.1147], ["C", 0.1667, 0.6667, 0.129], ["C", 0.3333, 0.0, 0.129], ["C", 0.1667, 0.1667, 0.129], ["C", 0.3333, 0.5, 0.129], ["C", 0.5, 0.8333, 0.129], ["C", 0.5, 0.3333, 0.129], ["C", 0.6667, 0.6667, 0.129], ["C", 0.8333, 0.0, 0.129], ["C", 0.6667, 0.1667, 0.129], ["C", 0.8333, 0.5, 0.129], ["C", 0.0, 0.8333, 0.129], ["C", 0.0, 0.3333, 0.129], ["Si", 0.1667, 0.6667, 0.172], ["Si", 0.3333, 0.0, 0.172], ["Si", 0.1667, 0.1667, 0.172], ["Si", 0.3333, 0.5, 0.172], ["Si", 0.5, 0.8333, 0.172], ["Si", 0.5, 0.3333, 0.172], ["Si", 0.6667, 0.6667, 0.172], ["Si", 0.8333, 0.0, 0.172], ["Si", 0.6667, 0.1667, 0.172], ["Si", 0.8333, 0.5, 0.172], ["Si", 0.0, 0.8333, 0.172], ["Si", 0.0, 0.3333, 0.172], ["C", 1.0, 0.5, 0.1862], ["C", 0.1667, 0.8333, 0.1862], ["C", 0.0, 0.0, 0.1862], ["C", 0.1667, 0.3333, 0.1862], ["C", 0.3333, 0.6667, 0.1862], ["C", 0.3333, 0.1667, 0.1862], ["C", 0.5, 0.5, 0.1862], ["C", 0.6667, 0.8333, 0.1862], ["C", 0.5, 1.0, 0.1862], ["C", 0.6667, 0.3333, 0.1862], ["C", 0.8333, 0.6667, 0.1862], ["C", 0.8333, 0.1667, 0.1862], ["Si", 1.0, 0.5, 0.2293], ["Si", 0.1667, 0.8333, 0.2293], ["Si", 0.0, 0.0, 0.2293], ["Si", 0.1667, 0.3333, 0.2293], ["Si", 0.3333, 0.6667, 0.2293], ["Si", 0.3333, 0.1667, 0.2293], ["Si", 0.5, 0.5, 0.2293], ["Si", 0.6667, 0.8333, 0.2293], ["Si", 0.5, 1.0, 0.2293], ["Si", 0.6667, 0.3333, 0.2293], ["Si", 0.8333, 0.6667, 0.2293], ["Si", 0.8333, 0.1667, 0.2293], ["C", 0.1667, 0.6667, 0.2437], ["C", 0.3333, 0.0, 0.2437], ["C", 0.1667, 0.1667, 0.2437], ["C", 0.3333, 0.5, 0.2437], ["C", 0.5, 0.8333, 0.2437], ["C", 0.5, 0.3333, 0.2437], ["C", 0.6667, 0.6667, 0.2437], ["C", 0.8333, 0.0, 0.2437], ["C", 0.6667, 0.1667, 0.2437], ["C", 0.8333, 0.5, 0.2437], ["C", 0.0, 0.8333, 0.2437], ["C", 0.0, 0.3333, 0.2437], ["H", 0.1667, 0.6667, 0.2681], ["H", 0.3333, 0.0, 0.2681], ["H", 0.1667, 0.1667, 0.2681], ["H", 0.3333, 0.5, 0.2681], ["H", 0.5, 0.8333, 0.2681], ["H", 0.5, 0.3333, 0.2681], ["H", 0.6667, 0.6667, 0.2681], ["H", 0.8333, 0.0, 0.2681], ["H", 0.6667, 0.1667, 0.2681], ["H", 0.8333, 0.5, 0.2681], ["H", 0.0, 0.8333, 0.2681], ["H", 0.0, 0.3333, 0.2681], ["O", 0.9792, 0.4995, 0.9634], ["Zr", 0.5127, 0.192, 0.9297], ["O", 0.0802, 0.4113, 0.7936], ["Zr", 0.6773, 0.0056, 0.9316], ["N", 0.0905, 0.3812, 0.7157], ["O", 0.4821, 0.5033, 0.9611], ["O", 0.3229, 0.7566, 0.7768], ["Zr", 0.3049, 0.1452, 0.7486], ["O", 0.9942, 0.9298, 0.8445], ["O", 0.6977, 0.342, 0.8377], ["Zr", 0.3346, 0.8543, 0.6897], ["O", 0.7789, 0.2749, 0.7836], ["O", 0.5041, 0.2833, 0.7755], ["N", 0.4914, 0.996, 0.957], ["O", 0.894, 0.6821, 0.9076], ["O", 0.171, 0.3388, 0.6614], ["O", 0.7857, 0.5433, 0.7906], ["Zr", 0.0416, 0.6494, 0.8808], ["N", 0.4937, 0.5032, 0.6648], ["Zr", 0.6673, 0.6753, 0.6896], ["Zr", 0.0116, 0.5332, 0.7053], ["Zr", 0.5024, 0.2078, 0.8184], ["O", 0.6624, 0.8234, 0.6616], ["O", 0.9329, 0.4574, 0.9036], ["O", 0.6558, 0.3103, 0.6631], ["Zr", 0.9524, 0.3109, 0.7535], ["N", 0.7028, 0.844, 0.9581], ["Zr", 0.7303, 0.0573, 0.8045], ["Zr", 0.1397, 0.7613, 0.7578], ["O", 0.0837, 0.7137, 0.8069], ["Zr", 0.0056, 0.1817, 0.6904], ["Zr", 0.5654, 0.7598, 0.8681], ["O", 0.9054, 0.189, 0.8336], ["O", 0.2382, 0.9474, 0.7156], ["O", 0.444, 0.3169, 0.849], ["Zr", 0.3073, 0.8094, 0.9308], ["Zr", 0.8722, 0.9498, 0.7516], ["O", 0.8356, 0.8379, 0.7128], ["O", 0.9787, 0.5236, 0.7581], ["O", 0.8114, 0.1514, 0.962], ["O", 0.3348, 0.3295, 0.7159], ["N", 0.8358, 0.1674, 0.6643], ["O", 0.8845, 0.6027, 0.8482], ["O", 0.9168, 0.1867, 0.9001], ["O", 0.334, 0.1617, 0.9065], ["O", 0.6624, 0.3337, 0.9633], ["Zr", 0.3036, 0.5027, 0.6969], ["O", 0.0054, 0.5111, 0.6613], ["O", 0.1654, 0.8379, 0.661], ["O", 0.4832, 0.7907, 0.9108], ["O", 0.0152, 0.0018, 0.9629], ["O", 0.6588, 0.5043, 0.7179], ["Zr", 0.4841, 0.794, 0.7479], ["O", 0.6426, 0.395, 0.9071], ["O", 0.2068, 0.8437, 0.8938], ["N", 0.674, 0.8902, 0.7721], ["O", 0.044, 0.0173, 0.904], ["Zr", 0.1802, 0.1765, 0.9357], ["O", 0.5953, 0.1037, 0.9039], ["O", 0.9438, 0.8431, 0.7762], ["Zr", 0.2201, 0.0802, 0.8674], ["O", 0.0601, 0.497, 0.8514], ["Zr", 0.6804, 0.1475, 0.695], ["O", 0.839, 0.1185, 0.7237], ["O", 0.4959, 0.6505, 0.7194], ["O", 0.4013, 0.7576, 0.8455], ["O", 0.0763, 0.0653, 0.7227], ["Zr", 0.9054, 0.0454, 0.8674], ["Zr", 0.1075, 0.2556, 0.8105], ["O", 0.5212, 0.2078, 0.7212], ["O", 0.2258, 0.2139, 0.7823], ["O", 0.3354, 0.1659, 0.6611], ["O", 0.521, 0.5736, 0.891], ["Zr", 0.6982, 0.4072, 0.7525], ["O", 0.5306, 0.0292, 0.8072], ["O", 0.1657, 0.3202, 0.9638], ["O", 0.1751, 0.8249, 0.9617], ["O", 0.7116, 0.9335, 0.8418], ["O", 0.5077, 0.0066, 0.6613], ["O", 0.7561, 0.8902, 0.8981], ["O", 0.844, 0.6925, 0.6627], ["Zr", 0.8281, 0.5003, 0.9365], ["O", 0.833, 0.6677, 0.9636], ["O", 0.5246, 0.9478, 0.7172], ["O", 0.3296, 0.6635, 0.9621], ["Zr", 0.6342, 0.4727, 0.8651], ["O", 0.8104, 0.3447, 0.7203], ["Zr", 0.3237, 0.8525, 0.8186], ["Zr", 0.4848, 0.3222, 0.6881], ["Zr", 0.0394, 0.8864, 0.6939], ["O", 0.2387, 0.3626, 0.909], ["O", 0.9413, 0.1339, 0.7792], ["Zr", 0.8662, 0.8401, 0.9329], ["O", 0.6779, 0.6647, 0.8414], ["O", 0.0115, 0.0158, 0.6611], ["O", 0.2076, 0.5945, 0.9075], ["O", 0.9952, 0.7073, 0.7191], ["O", 0.3362, 0.1706, 0.9632], ["O", 0.2648, 0.97, 0.7736], ["O", 0.1361, 0.2194, 0.8555], ["Zr", 0.9201, 0.471, 0.8128], ["Zr", 0.8759, 0.746, 0.8175], ["N", 0.2413, 0.6788, 0.7185], ["Zr", 0.39, 0.5597, 0.9277], ["Zr", 0.0729, 0.3848, 0.889], ["N", 0.3207, 0.0255, 0.8379], ["O", 0.3318, 0.6722, 0.6622]]}, "definitions": "The barrier for holes is the channel's valence edge less the insulator's, and that for electrons is the insulator's conduction edge less the channel's. By our own rule, the glass's valence edge passes over one filled level for every 20 anions, which in oxides usually puts it 0.2 to 0.7 eV under the highest, and with nitrogen can put it further. Its conduction edge passes over up to as many empty levels that are spread over fewer than ten atoms.", "notes_on_the_results": {"known_limit": "Against 12 measured cases on GaN and SiC, ten of this method's conduction edges were within about 0.8 eV, as often high as low. MgO's was about 3 eV too low, and that of an oxide of Al and Ti 1.5 eV too high. So a change in the barrier for electrons between insulators was no better than predicting none. "}, "run_times": ["r²SCAN and HSE06 on the channel's crystal (8 atoms): 8 s on 16 vCPUs (Intel Xeon).", "melt, quench and vibrations of the glass with PET-MAD, 6 runs (99 atoms): 1,173 to 2,043 s each on 4 vCPUs (AMD EPYC, Intel Xeon).", "r²SCAN relaxation of the glass in the DFT code, 6 runs (99 atoms): 108 to 392 s each on 16 vCPUs (AMD EPYC).", "levels of the glass in the DFT code, once with HSE06 and twice with dielectric-dependent PBE0, 6 runs (99 atoms): 217 to 528 s each on 16 vCPUs (AMD EPYC, Intel Xeon).", "melt and quench of the insulator on the channel with PET-MAD, 10 runs (275 atoms): 702 to 2,005 s each on 16 vCPUs (AMD EPYC, Intel Xeon).", "r²SCAN relaxation of the stack in the DFT code, 10 runs (371 atoms): 228 to 626 s each on 16 vCPUs (AMD EPYC, Intel Xeon)."]}